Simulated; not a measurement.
{"formula": "Sn2SeS", "space_group": "P2_1/m", "property": "refractive index and optical absorption", "method": {"name": "r²SCAN+rVV10 by independent particles, moved to HSE06's gap, without excitons, local fields, phonons or spin–orbit coupling", "program": "dft", "known_error": "In our tests on 54 crystals with direct gaps over 1.2 eV, it missed the refractive index measured below the gap by 3% on average, while Abbe numbers were about a quarter too high, and absorption near the edge was often only half the measured."}, "notes": ["Local fields would lower the index and the absorption most for light polarised perpendicular to its layers. In our tests on four layered semiconductors, that index less the one within the layers was 0.2 to 0.6 too high, so a large birefringence may be half the real one, and a small one many times too small or of the wrong sign.", "Coordinates of k are in the reciprocal axes of the conventional cell."], "caution": "The crystal's structure or ground state is in some doubt; see the notes after the results.", "values": {"refractive_index_at_long_wavelengths": 3.69, "electronic_permittivity": 13.6, "refractive_index_at_589_nm": 4.89, "refractive_index_at_589_nm_by_polarisation": {"at 11° from a": 4.47, "at 11° from c": 5.06, "along b": 5.11}, "birefringence_at_long_wavelengths": 0.184, "birefringence_at_589_nm": 0.638, "abbe_number": null, "onset_of_direct_absorption_at_1_per_μm_eV": 1.49, "onset_above_band_gap_eV": 0.55, "onset_of_direct_absorption_at_10_per_μm_eV": 1.86, "direct_absorption_at_589_nm_per_μm": 19, "efficiency_of_an_ideal_solar_cell_0.5_μm_thick_by_direct_absorption_percent": 17.7}, "structure": {"cell": {"a": 4.536, "b": 4.039, "c": 11.308, "beta": 90.18}, "sites": [["Sn", "2e", 0.1095, 0.25, 0.3748], ["Sn", "2e", 0.3598, 0.25, 0.8895], ["Se", "2e", 0.4822, 0.25, 0.6506], ["S", "2e", 0.011, 0.25, 0.1445]], "relaxed_in": "r²SCAN+rVV10", "starting_structure": "a calculated one from the Open Quantum Materials Database"}, "ground_state": {"method": "r²SCAN+rVV10", "program": "dft", "energy_above_hull_meV_per_atom": 4, "magnetic_order": "none"}, "notes_on_the_results": {"notes": ["Every transition is moved up by 0.19 eV, which makes the least direct gap 1.42 eV, as in HSE06. The band gap in HSE06 is 0.94 eV, and without phonons nothing is absorbed between the two.", "The transition across r²SCAN+rVV10's least direct gap, at a point near k = (0, 0.31, 0), is allowed: its Kane energy 2|p|²/m is 2.20 eV, as a mean over polarisations.", "Some polarisation reaches 1 per μm at 1.43 eV, and at 1.55 eV all of them do, a spread of 0.12 eV. The first polarisation lies along b and the last at 34° from a, 90° apart.", "Up to 8 eV, the mean ε₂, smoothed, has peaks of 20 at 2.7 eV and 17 at 4.1 eV.", "Light of 589 nm lies above the direct gap, so the index there is the real part of a complex one, which we haven't tested and which can change fast with the wavelength. The mean index doesn't rise from 656 nm to 486, where it is 4.69 and 4.54, so it has no Abbe number.", "Sunlight (AM1.5G) offers 51.3 mA/cm² above the band gap of 0.94 eV, of which a film 500 nm thick on a mirror, with no reflection at its front, absorbs 30.0 by direct transitions. With only the radiative loss of a perfect absorber with that gap, a film's efficiency would be 17.7%. With so indirect a gap a real film also absorbs with a phonon's help, as silicon does, and could be far more efficient.", "The onsets share the error of HSE06's gap. In our tests on 27 semiconductors to which it gave under 1 eV, HSE06 missed the measured gap by 0.2 eV on average.", "The remaining notes are on the crystal's structure and ground state.", "At its size, the gap in r²SCAN+rVV10 is typically 20 to 40% too narrow, by our tests, and can be under half the real one."]}, "run_times": {"this_property": ["HSE06 single point with band energies (8 atoms, 72 k-points, bands at 7 k-points): 29 s on 16 vCPUs (AMD EPYC).", "r²SCAN+rVV10 single point with independent-particle optics, 2 runs (8 atoms, 168 k-points): 31 s (1 k-point for the optics, 13 empty bands) and 17 min (38 empty bands) on 4 vCPUs (AMD EPYC).", "Together these used 76 vCPU-minutes."]}}